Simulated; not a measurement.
{"material": "A free film of θ (C2/m) Al2O3 with (100) faces, 6 layers of cations thick, in a 2×1 cell, at its crystal's own lattice, with 1 × (3 O replaced by 2 N) on each face of the cell", "series": ["A free film of θ (C2/m) Al2O3 with (100) faces, 6 layers of cations thick, in a 2×1 cell, at its crystal's own lattice, with both faces ended alike. What changes is the ending."], "method": "Plane-wave PAW DFT in VASP 6.6.1, with static nuclei and a 600 eV cutoff, on a neutral periodic film of Al24O30N4 with 14 Å of vacuum and a dipole correction. It was cut from the crystal's r²SCAN+rVV10 structure (indexed on a cell of 11.771, 2.904 and 5.610 Å at 90.0°, 104.0° and 90.0°), with a face of 5.807 × 5.610 Å at 90.0°. Energies are on a 2×2 k-mesh that is shifted off Γ. Levels are on a 2×2 one with Γ, which can miss a band's edge, and so are HSE06's energies, as differences from r²SCAN+rVV10's. One-shot HSE06 is HSE06's energy and levels on r²SCAN+rVV10's orbitals, without self-consistency. There is no vibrational energy, substrate or electrode. The learned potential PET-MAD, with an electrostatic term of ours, relaxed 671 arrangements of a face on 2 cuts of the crystal, with the inside held, and then 48 whole films. It also relaxed 5 starts made from the forms that like films take at another thickness or strain, in a smaller cell or in a like compound. With steps from PET-MAD, r²SCAN+rVV10 relaxed 3 structures, and this is the lowest that keeps the phase. The others ended +0.25 and +0.26 eV from it. No larger cell was searched, and no other phase unless this film or a like one fell into it. Its cations were cut only as they can be in the face's smallest cell. Every atom was free, with no symmetry. The other functionals' values are single points on that structure and on its crystal's. By our own marks, a film keeps its phase if at most a twentieth of its middle layers' bonds break, as few are new, and as vectors they lie within 0.35 Å of the crystal's on average. A bond that moves by over 1.2 Å counts as broken.", "known_errors": ["We have no measured energy for this sort of ending.", "The crystals' ionisation energies in HSE06, one-shot or self-consistent, against 9 from photoemission on oxides and GaN: 7% off on average (our mark is 10%), and 3 are too large in size; the changes between them are 71% off (mark 50%), and 24 of 27 go the right way. This missed our marks.", "A search with twice the effort, from another seed, found a lower form, by over 0.02 J/m², in 3 of 34 films with an ending or moved ions that keep their phase. The largest gain was 0.09 J/m², or 8% of their mean surface energy.", "The records give the forms so found, but a film with no such start may have missed as much.", "In PBEsol, Quantum ESPRESSO's energies for each area differ from VASP's by 1.1% on average, in 82 of our bare films.", "On average over the 27 of our bare Al2O3 films that had both, one-shot HSE06 differs from self-consistent HSE06 by 0.2% in the energy for each area, +0.06 eV (+0.8%) in the ionisation energy and -0.01 eV (-0.2%) in the gap."], "thickness_at_the_crystal's_density_nm": 1.71, "r²SCAN+rVV10_phase": "Of the 56 bonds that its middle has as cut, it has broken 0, and it has made 0 new. As vectors they lie 0.03 Å from the crystal's. The coordination there is 4.9. So it keeps its phase.", "energies": {"about": "The film's energy over that of its crystal and the gases, for the area of its two faces, so it's their mean. The cell takes up 4 NH3 and gives off 6 H2O, as free molecules at 0 K.", "surface_energy_J_per_m2": {"r²SCAN+rVV10": 4.699, "r²SCAN": 4.445, "PBEsol": 4.079, "LDA": 4.453, "one-shot HSE06": 4.037, "spread_as_percent_of_the_main_value": 14}, "the_compound's_usual_phase": "α (corundum, R-3c)", "the_film's_energy_over_that_phase's_crystal_and_the_gases_meV_per_cation": {"r²SCAN+rVV10": 873.2, "r²SCAN": 807.9, "PBEsol": 785.9, "LDA": 882.3, "one-shot HSE06": 729.2}, "its_own_crystal's_part_of_that_meV_per_cation": {"r²SCAN+rVV10": 76.9, "r²SCAN": 54.6, "PBEsol": 94.7, "LDA": 127.8, "one-shot HSE06": 45.1}, "coverage": "3.07 × (3 O replaced by 2 N) per nm²", "energy_of_the_change_from_the_bare_film_eV": {"for": "each (3 O replaced by 2 N)", "r²SCAN+rVV10": 7.526, "r²SCAN": 7.419, "PBEsol": 6.809, "LDA": 7.197, "one-shot HSE06": 6.835, "methods_agree_on_the_sign": "yes"}}, "r²SCAN+rVV10_stress": {"about": "The film's stress beyond its crystal's, as the mean of its two faces. It's positive where a face would shrink, and x is along the cell's first axis.", "surface_stress_N_per_m": {"xx": -3.41, "yy": -4.65, "xy": 0.0}}, "levels_eV": {"the_top's_vacuum_over_the_bottom's": {"r²SCAN+rVV10": 0.0, "r²SCAN": 0.0, "PBEsol": 0.0, "LDA": 0.0}, "about_the_edges": "Against the vacuum beside each face. The film's own edges are its last filled and first empty levels, wherever in the film they lie. The crystal's edges are those of the bulk, placed by the mean potential at the middle layers' cations, so they leave out surface states and confinement.", "the_film's_own_edges": {"r²SCAN+rVV10": {"top": {"ionisation_energy": 6.12, "electron_affinity": 2.44}, "bottom": {"ionisation_energy": 6.12, "electron_affinity": 2.44}, "gap": 3.68}, "one-shot HSE06": {"top": {"ionisation_energy": 6.78, "electron_affinity": 2.23}, "bottom": {"ionisation_energy": 6.78, "electron_affinity": 2.23}, "gap": 4.56}}, "the_crystal's_edges": {"r²SCAN+rVV10": {"top": {"ionisation_energy": 6.86, "electron_affinity": 1.3}, "bottom": {"ionisation_energy": 6.86, "electron_affinity": 1.3}, "gap": 5.56}, "one-shot HSE06": {"top": {"ionisation_energy": 7.71, "electron_affinity": 1.14}, "bottom": {"ionisation_energy": 7.7, "electron_affinity": 1.14}, "gap": 6.57}}, "change_in_the_crystal's_ionisation_energy_from_the_bare_film_as_the_faces'_mean": {"r²SCAN+rVV10": -0.17, "one-shot HSE06": -0.17, "methods_agree_on_the_sign": "yes"}}, "r²SCAN+rVV10_structure": {"about": "Coordinations are Hoppe's effective ones, with their weighted bond lengths. An anion's charge is Bader's, with its hydrogens'. A face's anions are those down to 1.2 Å under its outer layer of cations.", "space_group_within_0.05_A": "P2/m", "its_cut_leaves_two_like_faces": true, "the_crystal": {"coordination": 4.9, "bond_A": 1.85, "bader_charge_e": 2.5, "anions": ["8 O on 3 cations at 1.81 Å, -1.66 e", "4 O on 4 cations at 1.93 Å, -1.68 e"]}, "layers_of_cations_from_the_top": {"coordination": [3.9, 4.8, 4.9, 4.9, 4.8, 3.9], "bond_A": [1.797, 1.86, 1.85, 1.85, 1.86, 1.797], "bader_charge_e": [2.46, 2.49, 2.5, 2.5, 2.49, 2.46]}, "spacings_between_them_A": [2.692, 2.879, 2.843, 2.88, 2.693], "their_changes_from_the_crystal's_percent": [-5.3, 0.4, 0.0, 0.4, -5.2], "each_face's_anions_and_any_foreign_ones_inside": {"top": ["1 N on 3 cations at 1.82 Å, -2.33 e", "4 O on 3 cations at 1.82 Å, -1.67 e"], "bottom": ["1 N on 3 cations at 1.82 Å, -2.33 e", "4 O on 3 cations at 1.82 Å, -1.67 e"], "inside": ["2 N on 4 cations at 1.87 Å, -2.35 e"]}, "cell_A": [[5.807, 0.0, 0.0], [0.0, 5.61, 0.0], [0.0, 0.0, 29.7]], "fractional_positions": {"O": "0.2499 0.6527 0.7644; 0.2499 0.2093 0.7601; 0.0066 0.9376 0.6993; 0.4933 0.9376 0.6993; 0.0129 0.4825 0.6909; 0.4869 0.4825 0.6909; 0.2499 0.1835 0.6308; 0.7499 0.7374 0.6253; 0.2499 0.7395 0.6252; 0.9981 0.9517 0.5669; 0.5017 0.9517 0.5669; 0.0008 0.4994 0.5622; 0.4990 0.4994 0.5622; 0.2499 0.2124 0.5019; 0.7499 0.2140 0.5018; 0.7499 0.7315 0.4982; 0.2499 0.7330 0.4981; 0.4991 0.4460 0.4378; 0.0008 0.4461 0.4378; 0.5018 0.9937 0.4331; 0.9981 0.9937 0.4331; 0.2500 0.2059 0.3748; 0.7500 0.2080 0.3747; 0.2500 0.7619 0.3692; 0.4870 0.4630 0.3091; 0.0130 0.4630 0.3091; 0.0066 0.0078 0.3007; 0.4933 0.0078 0.3007; 0.2500 0.7362 0.2399; 0.2500 0.2928 0.2356", "N": "0.7499 0.2984 0.7582; 0.7499 0.1800 0.6433; 0.7500 0.7654 0.3567; 0.7500 0.6471 0.2418", "Al": "0.0278 0.4266 0.7507; 0.4720 0.4266 0.7507; 0.2499 0.9272 0.7334; 0.7499 0.0959 0.7071; 0.7499 0.4849 0.6593; 0.2499 0.4647 0.6546; 0.4982 0.9784 0.6327; 0.0017 0.9784 0.6327; 0.7499 0.7096 0.5610; 0.2499 0.7118 0.5605; 0.9997 0.2222 0.5350; 0.5002 0.2222 0.5350; 0.5002 0.7232 0.4650; 0.9996 0.7232 0.4650; 0.2500 0.2337 0.4395; 0.7500 0.2357 0.4390; 0.4982 0.9670 0.3673; 0.0017 0.9670 0.3673; 0.2500 0.4808 0.3454; 0.7500 0.4605 0.3407; 0.7500 0.8495 0.2929; 0.2500 0.0183 0.2666; 0.4721 0.5189 0.2493; 0.0278 0.5189 0.2493"}}, "run_times": ["a crystal's r²SCAN+rVV10 relaxation in VASP, with steps from PET-MAD (10 atoms): 394 s on 16 vCPUs (Intel Xeon).", "a search of the faces with the learned potential PET-MAD, 6 runs (30 to 58 atoms): 119 to 583 s each on 16 vCPUs (AMD EPYC, Intel Xeon).", "a film's r²SCAN+rVV10 relaxation in VASP, with steps from PET-MAD, 4 runs (30 to 58 atoms): 309 to 827 s each on 16 vCPUs (AMD EPYC).", "relaxations with the learned potential PET-MAD, 4 runs (30 to 58 atoms): 32 to 40 s each on 8 vCPUs (AMD EPYC, Intel Xeon).", "a film's single points in VASP, in r²SCAN+rVV10, r²SCAN, PBEsol and the LDA, with Bader's charges by critic2, 2 runs (30 to 58 atoms): 259 to 546 s each on 16 vCPUs (AMD EPYC, Intel Xeon).", "a film's one-shot HSE06 single point in VASP, after one in r²SCAN+rVV10, 2 runs (30 to 58 atoms): 154 to 518 s each on 16 vCPUs (AMD EPYC, Intel Xeon).", "a crystal's single points in VASP, in r²SCAN+rVV10, r²SCAN, PBEsol and the LDA, with Bader's charges by critic2, 2 runs (10 to 20 atoms): 132 to 187 s each on 16 vCPUs (AMD EPYC).", "a crystal's one-shot HSE06 single point in VASP, after one in r²SCAN+rVV10 (20 atoms): 72 s on 16 vCPUs (Intel Xeon).", "a crystal's one-shot HSE06 single point in VASP, after one in r²SCAN+rVV10, 3 runs (10 atoms): 91 to 212 s each on 8 vCPUs (AMD EPYC).", "a crystal's r²SCAN+rVV10 relaxation in VASP, with steps from PET-MAD (10 atoms): 409 s on 8 vCPUs (AMD EPYC).", "a crystal's single points in VASP, in r²SCAN+rVV10, r²SCAN, PBEsol and the LDA, with Bader's charges by critic2, 2 runs (10 atoms): 132 to 185 s each on 8 vCPUs (AMD EPYC).", "a film's HSE06 single point in VASP, after one in r²SCAN+rVV10 (30 atoms): 613 s on 32 vCPUs (AMD EPYC).", "a crystal's HSE06 single point in VASP, after one in r²SCAN+rVV10 (10 atoms): 283 s on 16 vCPUs (AMD EPYC).", "a molecule's r²SCAN+rVV10 relaxation in VASP, and its single points in the other functionals, 2 runs (3 to 4 atoms): 344 to 457 s each on 16 vCPUs (AMD EPYC, Intel Xeon)."]}